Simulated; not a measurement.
{"conductor": "Co (hcp)", "space_group": "P6_3/mmc (194)", "shape": "a free-standing wire along [0001]", "atoms_in_the_bare_cut's_repeat": "Co10", "nominal_diameter_nm_at_PBEsol's_lattice": 0.58, "series": ["The wires of Co (hcp) along [0001]"], "about": "The ballistic conductance counts the channels that are open along the current, with the atoms at rest. It's the most that this perfect periodic structure could pass, with ideal contacts, and isn't a resistivity: a real line conducts far less once it's longer than a mean free path, and roughness can scatter its surface's states most.", "method": "Plane-wave PAW DFT in VASP, in PBEsol, r²SCAN and RPBE, at 450 eV, with the datasets Co, about 11 Å of vacuum and no dipole correction. The structure is PBEsol's, and in r²SCAN and RPBE it's scaled evenly to that method's own bulk volume, without being relaxed again. The self-consistent run, which gives the work function, has a Gaussian smearing of 0.06 eV, and k-points that span 60 Å or more. In its fixed potential we took the bands and their slopes at 64 k-points in PBEsol, on a mesh that is 4 times as fine near the Fermi level. Our own script then continued each level linearly across its cell of that mesh, found the chemical potential at 300 K, and averaged the number of open channels over the electrons' energies. The bulk's values are calculated likewise, along the same direction. The nominal diameter and cross-section are those of a cylinder that holds the conductor's atoms at the bulk's mean volume for an atom. The excess energy is at 0 K, over as much of the bulk crystal as its atoms make. 1 fΩ m² is 10⁻¹⁵ Ω m², and one quantum is 77.5 µS.", "structure_found_by": "Of the round cuts of about this diameter through the crystal, we took the one that breaks the fewest bonds for its girth, by a count of bonds and not by DFT. It keeps PBEsol's bulk lattice along its axis, in the shortest repeat. PBEsol relaxed all its atoms, both as cut and from a shaken start with no symmetry. The shaken one ended no lower, to within 5 meV, so PBEsol then relaxed the other. Longer repeats and other packings weren't searched, so it needn't be the lowest form, and a real wire might reconstruct or break up. PBEsol's relaxation has 0.1 eV of smearing, and k-points that span 40 Å or more. With those it also tried a start with parallel moments and one with mixed signs, and larger moments where a start didn't settle. As in the bulk, it was relaxed with moments, and the lowest state was kept. The other methods start from its moments. Each method's final run also started from larger moments, whose state is taken, with no further relaxation, if it's over 3 meV lower. PBEsol was also searched again with its final run's settings, from parallel and mixed moments, and the lowest settled state is taken if it's over 3 meV lower, in that method alone and with no further relaxation. A gain of under 30 meV must also pass 3 meV on denser k-points. Another magnetic order may be lower still.", "tests": "Our sums gave free electrons' exact conductance within 1% in one, two and three dimensions, but they can miscount at a node or a small gap, usually upwards, unless the mesh there is very fine. Several metals' bulk conductances are within about 1% of those that a second code, our DFT code, gave by another method, and CoSi's and CuAl2's within 3%. A finer mesh moved most tested bulks' by at most about 1%. In six wires, of Cu, Ru, Mo, NiAl, CoSi and NbAs, a cutoff of 600 eV, 5 Å more vacuum or denser k-points in the self-consistent run moved r²SCAN's conductance by at most 1.3%, its excess energy by 0.2% and its work function by 0.09 eV (2%). Two other settings matter more. ", "lab_check": "The conductance hasn't been checked against measurements. The work functions missed our check, on 24 clean faces of ten elements, in films of 1.5 nm or more, against Derry, Kern and Worth's recommended values (as arXiv:1902.07811 quotes them). On average r²SCAN's were 0.28 eV (5.9%) off, PBEsol's 0.20 eV (4.2%) and RPBE's 0.41 eV (8.7%), mostly too low, where our mark was 5%. Their changes between faces were 38 to 43% off, against a mark of 35%, though about 89% had the right sign.", "doubts": ["Some of these results are doubtful; see the notes after them."], "results": {"PBEsol": {"ballistic_conductance_along": {"[0001]": {"in_quanta_of_2e2_over_h": 5.41, "per_area_of_the_cross_section_per_fOhm_m2": 1.61, "the_bulk's_per_fOhm_m2": 1.39, "over_the_bulk's": 1.16, "quanta_with_the_chemical_potential_shifted_by_eV": {"-0.2": 4.21, "-0.1": 5.07, "+0.1": 5.26, "+0.2": 5.96}, "percent_in_the_up_spin": 46, "conductivity_over_the_bulk's_if_all_states_had_one_lifetime": 1.26}}, "density_of_states_at_the_chemical_potential_per_eV_and_atom_of_the_conductor": 1.56, "the_bulk's_density_of_states": 0.832, "work_function_eV": 4.42, "excess_energy_eV_per_atom": 1.399, "excess_energy_per_nominal_surface_J_m2": 3.13, "moments_in_the_atoms'_spheres_muB": {"least": 1.74, "most": 1.92, "sum": 18.44}}, "r²SCAN": {"lengths_scaled_by": 1.0093, "ballistic_conductance_along": {"[0001]": {"in_quanta_of_2e2_over_h": 4.42, "per_area_of_the_cross_section_per_fOhm_m2": 1.29, "the_bulk's_per_fOhm_m2": 1.37, "over_the_bulk's": 0.944, "quanta_with_the_chemical_potential_shifted_by_eV": {"-0.2": 4.58, "-0.1": 4.49, "+0.1": 4.78, "+0.2": 5.59}, "percent_in_the_up_spin": 57, "conductivity_over_the_bulk's_if_all_states_had_one_lifetime": 1.28}}, "density_of_states_at_the_chemical_potential_per_eV_and_atom_of_the_conductor": 0.569, "the_bulk's_density_of_states": 0.786, "work_function_eV": 4.48, "excess_energy_eV_per_atom": 1.247, "excess_energy_per_nominal_surface_J_m2": 2.74, "moments_in_the_atoms'_spheres_muB": {"least": 1.96, "most": 2.07, "sum": 20.28}, "another_state_of_the_spins": {"from": "the relaxation's own state, so the values above are from larger starting moments", "the_cell's_energy_over_the_state_above_eV": 0.02, "moments_muB": {"least": 1.94, "most": 2.08, "sum": 20.2}, "check": "With k-points that span 150 Å, starting from larger moments lowered the cell by 21.94 meV at best, perhaps in another state. That is over 3 meV, so the lower state is taken.", "conductance_per_area_per_fOhm_m2": {"[0001]": 1.54}}}, "RPBE": {"lengths_scaled_by": 1.0247, "ballistic_conductance_along": {"[0001]": {"in_quanta_of_2e2_over_h": 5.12, "per_area_of_the_cross_section_per_fOhm_m2": 1.45, "the_bulk's_per_fOhm_m2": 1.34, "over_the_bulk's": 1.09, "quanta_with_the_chemical_potential_shifted_by_eV": {"-0.2": 4.82, "-0.1": 5.12, "+0.1": 5.3, "+0.2": 6.12}, "percent_in_the_up_spin": 49, "conductivity_over_the_bulk's_if_all_states_had_one_lifetime": 1.29}}, "density_of_states_at_the_chemical_potential_per_eV_and_atom_of_the_conductor": 1.4, "the_bulk's_density_of_states": 0.903, "work_function_eV": 4.16, "excess_energy_eV_per_atom": 1.091, "excess_energy_per_nominal_surface_J_m2": 2.32, "moments_in_the_atoms'_spheres_muB": {"least": 1.82, "most": 1.96, "sum": 19.0}}}, "agreement_on_the_conductance_per_area": {"[0001]": {"range_across_methods_as_percent_of_their_mean": 22, "it_is": "above the bulk's in some methods, and below it in others"}}, "inside_the_wire": {"about": "In PBEsol. The shares of the conductance along [0001] weigh each state by its projections on the atoms' spheres, which favour d orbitals.", "a_bond_joins_atoms_of_the_ideal_cut_within_A": 2.92, "percent_of_the_bulk's_bonds_lost": 40, "mean_change_in_a_bond's_length_percent": -2.8, "widest_distance_across_between_nuclei_A": 4.9, "percent_of_atoms_that_lost_a_bond": 100, "percent_of_the_conductance_on_those": 100}, "structure_in_PBEsol": {"repeat_A": [[3.9624, 0.0, 0.0]], "currents'_directions": {"[0001]": [1.0, 0.0, 0.0]}, "atoms_A": [["Co", 0.991, 3.374, 6.596], ["Co", 2.972, 4.676, 7.347], ["Co", 2.972, 3.518, 5.268], ["Co", 0.991, 5.754, 6.559], ["Co", 0.991, 4.532, 8.675], ["Co", 2.972, 2.296, 7.384], ["Co", 0.991, 4.609, 4.599], ["Co", 2.972, 5.788, 5.279], ["Co", 0.991, 2.262, 8.664], ["Co", 2.972, 3.441, 9.344]], "their_moments_muB": [1.75, 1.75, 1.83, 1.83, 1.83, 1.83, 1.93, 1.93, 1.93, 1.93]}, "notes_on_the_results": {"doubts": ["A start with moments didn't settle or gave no result, so a lower magnetic state may be missed.", "In PBEsol a start from larger moments didn't settle or gave no result.", "In r²SCAN two starts ended in different states of the spins. "]}, "run_times": ["PBEsol relaxation of a bulk crystal, in VASP, 2 runs (2 atoms): 19 to 57 s each on 16 vCPUs (AMD EPYC).", "PBEsol bands of a bulk crystal, in VASP (2 atoms): 169 s on 16 vCPUs (AMD EPYC).", "r²SCAN relaxation of a bulk crystal, in VASP, 2 runs (2 atoms): 47 to 175 s each on 16 vCPUs (AMD EPYC).", "r²SCAN bands of a bulk crystal, in VASP (2 atoms): 511 s on 16 vCPUs (AMD EPYC).", "RPBE relaxation of a bulk crystal, in VASP, 2 runs (2 atoms): 31 to 58 s each on 16 vCPUs (AMD EPYC).", "RPBE bands of a bulk crystal, in VASP (2 atoms): 154 s on 16 vCPUs (AMD EPYC).", "PBEsol relaxation of a wire, in VASP, 3 runs (10 atoms): 136 to 480 s each on 16 vCPUs (AMD EPYC, Intel Xeon).", "PBEsol single point of a wire, in VASP, 5 runs (10 atoms): 108 to 2,601 s each on 16 vCPUs (AMD EPYC, Intel Xeon).", "single point or bands in VASP, with no result: 3,771 s on 16 vCPUs (AMD EPYC).", "PBEsol bands of a wire, in VASP (10 atoms): 821 s on 16 vCPUs (AMD EPYC).", "PBEsol single point of a bulk crystal, in VASP (2 atoms): 43 s on 16 vCPUs (AMD EPYC).", "r²SCAN bands of a wire, in VASP, 2 runs (10 atoms): 2,416 to 3,143 s each on 16 vCPUs (Intel Xeon).", "r²SCAN single point of a wire, in VASP, 4 runs (10 atoms): 938 to 3,233 s each on 16 vCPUs (AMD EPYC, Intel Xeon).", "r²SCAN single point of a bulk crystal, in VASP (2 atoms): 73 s on 16 vCPUs (AMD EPYC).", "RPBE bands of a wire, in VASP (10 atoms): 920 s on 16 vCPUs (Intel Xeon).", "RPBE single point of a wire, in VASP (10 atoms): 394 s on 16 vCPUs (AMD EPYC).", "RPBE single point of a bulk crystal, in VASP (2 atoms): 38 s on 16 vCPUs (Intel Xeon)."]}